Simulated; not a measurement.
{"reaction": "Bi(NiPr2)3 → BiH(NiPr2)2 + iPrN=CMe2", "what": "β-Hydride elimination from NiPr2 in tris(diisopropylamido)bismuth, in the gas", "ligands": {"NiPr2": "diisopropylamido"}, "about": "Each species is calculated as one uncharged molecule in vacuum, in its lowest form found, whatever its form in a real solid, liquid or vapour. Molecules are chosen to fill series, and some have never been made.", "series": ["β-Hydride elimination from NiPr2 in M(NiPr2)3, in the gas", "β-Hydride elimination from X in BiX3, in the gas"], "method": {"program": "The DFT code, in Gaussian basis sets, with all electrons and scalar relativity (X2C).", "structures": "Shapes, conformers and spins were searched with the learned potential OrbMol-v2. The lowest few of each spin were then relaxed in PBE0-D3(BJ), which also gave the harmonic vibrations. That used x2c-TZVPPall on C and H, and the energies' basis on other atoms.", "energies": "Single points on those structures, each with a search for lower electronic states, in x2c-TZVPPall (quadruple zeta from K on) with added diffuse functions, and with no counterpoise correction. Open shells are unrestricted, and so is a singlet where that lowers it. Each species has the spin that is lowest in ωB97M-V, which is the main method. ωB97M(2) is a double hybrid.", "thermal_terms": "An ideal gas at 1 bar, of rigid rotors with PBE0-D3(BJ)'s unscaled harmonic vibrations. The entropy of modes under about 100 cm⁻¹ is damped by Grimme's formula. Only one conformer counts, so entropies and free energies of floppy molecules are rough. All the methods share these terms, and the spin–orbit shift.", "charges_and_bond_orders": "Intrinsic charges and spin populations come from the DFT code's own form of intrinsic atomic orbitals, and bond orders are Wiberg–Mayer indices in similar orbitals.", "spin_orbit_coupling": "Its shift is that of self-consistent two-component PBE0, in a triple-zeta basis with spin–orbit core potentials on heavy atoms. A light degenerate radical has its first-order lowering instead, and a free F, Cl or Br atom has its hydride's shift plus that lowering (an atom's from the DFT code's built-in PBE atom)."}, "check_against_measurements": "This kind of step is unchecked, as the check had no such case. On 16 measured enthalpies of reductive elimination (of H2, CH4, SiH4 or a halogen, mostly from groups 13 and 14), ωB97M-V is off by a mean of 11 kJ/mol (3.7%), and passes the marks that were set beforehand.", "check_of_the_search": "Of 139 random reactions that were searched again, with 2.5 times the effort and other random starts, 0 of 263 species and 2 of 32 saddles came out over 4 kJ/mol lower. The largest fall in a barrier was 41 kJ/mol (13%). The reaction enthalpies moved by a mean of 0.1 kJ/mol (0.04%). That leaves out 1 whose repeat hadn't ended.", "products_less_reactants": {"enthalpy_at_298_K_kJ_per_mol": {"ωB97M-V": 52.7, "PBE0-D3(BJ)": 56.0, "r²SCAN-D4": 46.4, "ωB97M(2)": 54.8}, "agreement": "The 4 values agree on its sign. They span 10 kJ/mol, or 18% of ωB97M-V's.", "its_parts_kJ_per_mol": {"ωB97M-V electronic energy": 74.9, "spin–orbit shift": -2.8, "PBE0-D3(BJ) zero-point energy": -21.4, "heating to 298 K": 2.1}, "PBE0-D3(BJ)_entropy_at_298_K_J_per_mol_K": 228, "ωB97M-V_Gibbs_energy_at_1_bar_kJ_per_mol": {"298 K": -15, "500 K": -62, "700 K": -108}, "D3(BJ)_dispersion's_part_of_PBE0's_value_kJ_per_mol": 48.1}, "barrier": {"path": "One step, in the reactant's spin, in which a hydrogen moves from the ligand's β carbon to the centre, through a four-membered ring. No other mechanism was searched, and one may be faster.", "search": "It's the lowest found in 48 tries with the learned potential OrbMol-v2, refined in PBE0-D3(BJ). Only the potential's own saddle, which lies close by, was followed downhill to both sides.", "check_against_measurements": "This reaction counts as unchecked, as the check had too few cases like it. A check on 9 measured activation energies (of β-hydride elimination from alkyls of B, Al and Ga, and of the decay of SiH4, Si2H6 and GeH4) missed its marks, as only 5 gave a saddle in PBE0. With ωB97M-V added for such saddles, 9 of the same cases give one, and ωB97M-V is off by a mean of 10 kJ/mol (6.3%), and most on Si2H6, whose saddle lies under its products. Its changes between like molecules are 83% off, and too few are clear for a verdict.", "from_the_separate_reactants_to_the_saddle_without_tunnelling": {"enthalpy_at_298_K_kJ_per_mol": {"ωB97M-V": 186.5, "PBE0-D3(BJ)": 170.5, "r²SCAN-D4": 154.9, "ωB97M(2)": 180.4}, "agreement": "The 4 values agree on its sign. They span 32 kJ/mol, or 17% of ωB97M-V's.", "its_parts_kJ_per_mol": {"ωB97M-V electronic energy": 204.9, "spin–orbit shift": -0.9, "PBE0-D3(BJ) zero-point energy": -17.6, "heating to 298 K": 0.0}, "PBE0-D3(BJ)_entropy_at_298_K_J_per_mol_K": 3, "ωB97M-V_Gibbs_energy_at_1_bar_kJ_per_mol": {"298 K": 186, "500 K": 186, "700 K": 187}, "D3(BJ)_dispersion's_part_of_PBE0's_value_kJ_per_mol": 8.0}, "saddle_in_PBE0-D3(BJ)": {"imaginary_wavenumber_cm⁻¹": 563, "breaking": [{"bond": "C–H", "length_Å": 1.322, "order": 0.51}, {"bond": "Bi–N", "length_Å": 2.597, "order": 0.27}], "forming": [{"bond": "Bi–H", "length_Å": 2.03, "order": 0.28}], "moving_hydrogen's_intrinsic_charge_e": -0.06, "centre's_intrinsic_charge_e": 1.14, "atoms_Å": "Bi 0.000 0.000 0.000; C 2.549 2.492 1.996; C 2.068 2.266 0.566; C 2.446 3.436 -0.334; N 0.651 1.929 0.507; C -0.291 2.954 0.965; C -1.318 2.381 1.932; C -0.991 3.710 -0.156; H 2.103 3.378 2.454; H 3.632 2.632 2.008; H 2.309 1.627 2.616; H 2.592 1.379 0.213; H 1.972 4.365 -0.009; H 3.527 3.593 -0.313; H 2.150 3.245 -1.367; H 0.309 3.676 1.529; H -0.830 1.853 2.754; H -1.994 1.693 1.417; H -1.937 3.176 2.351; H -0.271 4.192 -0.818; H -1.605 3.026 -0.746; H -1.633 4.489 0.264; C 2.697 -1.774 -2.277; C 2.841 -0.636 -1.266; C 4.318 -0.374 -0.977; N 2.058 -0.807 -0.055; C 2.324 -1.990 0.746; C 1.315 -3.127 0.553; C 2.416 -1.617 2.220; H 3.249 -1.553 -3.194; H 1.649 -1.930 -2.537; H 3.092 -2.710 -1.875; H 2.449 0.267 -1.755; H 4.860 -0.154 -1.900; H 4.441 0.469 -0.296; H 4.794 -1.245 -0.520; H 3.304 -2.385 0.452; H 1.618 -4.021 1.105; H 1.214 -3.390 -0.500; H 0.325 -2.846 0.927; H 3.185 -0.860 2.376; H 1.465 -1.198 2.570; H 2.639 -2.485 2.845; C -0.181 1.794 -3.038; C -0.897 0.541 -2.577; C -1.089 -0.438 -3.725; N -1.865 0.776 -1.632; C -2.959 -0.165 -1.507; C -3.606 -0.009 -0.138; C -4.039 0.051 -2.569; H 0.702 1.552 -3.634; H 0.115 2.403 -2.187; H -0.873 2.382 -3.646; H 0.142 -0.061 -2.024; H -0.128 -0.664 -4.189; H -1.550 -1.373 -3.409; H -1.726 0.020 -4.486; H -2.621 -1.218 -1.587; H -4.491 -0.643 -0.046; H -3.909 1.030 0.007; H -2.923 -0.277 0.672; H -4.874 -0.641 -2.427; H -3.658 -0.086 -3.579; H -4.417 1.073 -2.489"}}, "rates": {"method": "Transition-state theory for this one path, with no tunnelling or recrossing. It's capped where the step or its reverse would outrun the collisions of hard spheres 5 Å across. It's the forward rate alone, in the high-pressure limit, so a small molecule at a reactor's pressure can be far slower, and a surface far faster. The rates aren't checked against measurements, and an error of 10 kJ/mol changes one 8-fold at 300 °C. The methods share their entropies, whose error can be tenfold too, and isn't in the spread.", "200 °C": {"log10_of_the_rate_per_s": {"ωB97M-V": -7.5, "PBE0-D3(BJ)": -5.7, "r²SCAN-D4": -4.0, "ωB97M(2)": -6.8}, "spread_across_methods_in_powers_of_ten": 3.5, "in_ωB97M-V": {"set_by": "the saddle", "ΔH_kJ_per_mol": 186, "log10_of_the_prefactor_of_exp(−ΔH/RT)_per_s": 13.0}}, "300 °C": {"log10_of_the_rate_per_s": {"ωB97M-V": -3.9, "PBE0-D3(BJ)": -2.4, "r²SCAN-D4": -1.0, "ωB97M(2)": -3.3}, "spread_across_methods_in_powers_of_ten": 2.9, "in_ωB97M-V": {"set_by": "the saddle", "ΔH_kJ_per_mol": 186, "log10_of_the_prefactor_of_exp(−ΔH/RT)_per_s": 13.1}}, "400 °C": {"log10_of_the_rate_per_s": {"ωB97M-V": -1.3, "PBE0-D3(BJ)": -0.1, "r²SCAN-D4": 1.1, "ωB97M(2)": -0.8}, "spread_across_methods_in_powers_of_ten": 2.5, "in_ωB97M-V": {"set_by": "the saddle", "ΔH_kJ_per_mol": 186, "log10_of_the_prefactor_of_exp(−ΔH/RT)_per_s": 13.1}}}, "species": [{"species": "Bi(NiPr2)3", "name": "tris(diisopropylamido)bismuth", "formula": "C18H42BiN3", "spin": "singlet", "starts_relaxed": {"by the learned potential": 52, "by DFT, until clearly higher": 2}, "in_PBE0-D3(BJ)": {"bonds_to_the_centre": [{"ligand": "NiPr2", "count": 2, "distances_Å": {"Bi–N": 2.143}, "bond_order": 0.82, "relaxed_force_constant_N_per_m": 214, "ligand's_intrinsic_charge_e": -0.35}, {"ligand": "NiPr2", "count": 1, "distances_Å": {"Bi–N": 2.154}, "bond_order": 0.81, "relaxed_force_constant_N_per_m": 205, "ligand's_intrinsic_charge_e": -0.36}], "angles_degrees": {"N–Bi–N": [95, 97, 98]}, "centre's_charge_e": {"intrinsic": 1.07, "Bader": 1.5}, "dipole_moment_D": 1.29, "highest_filled_level_eV": -5.31, "orbital_gap_eV": 4.97, "zero_point_energy_kJ_per_mol": 1532.3, "entropy_at_298_K_J_per_mol_K": 790, "strongest_harmonic_infrared_bands_[cm⁻¹,km/mol]": [[1226, 164], [3043, 219], [3105, 209], [3116, 170], [3125, 150]], "atoms_Å": "Bi 0.000 0.000 0.000; C 2.698 3.310 0.142; C 1.226 2.934 -0.015; C 0.354 4.168 0.211; N 0.861 1.790 0.805; C 0.725 2.005 2.238; C 1.415 0.913 3.048; C -0.725 2.161 2.699; H 2.921 3.600 1.172; H 2.953 4.158 -0.499; H 3.346 2.476 -0.122; H 1.066 2.616 -1.049; H 0.495 4.583 1.213; H 0.619 4.951 -0.503; H -0.703 3.936 0.085; H 1.242 2.942 2.473; H 2.479 0.868 2.819; H 0.987 -0.071 2.832; H 1.296 1.088 4.119; H -1.233 2.944 2.137; H -1.279 1.228 2.553; H -0.779 2.409 3.763; C 4.022 -0.037 -0.967; C 3.097 -0.458 0.177; C 3.865 -1.272 1.212; N 1.849 -1.077 -0.250; C 1.815 -2.521 -0.426; C 2.627 -3.000 -1.630; C 0.395 -3.051 -0.548; H 4.874 0.523 -0.571; H 3.498 0.611 -1.670; H 4.417 -0.886 -1.525; H 2.801 0.473 0.668; H 4.691 -0.677 1.607; H 3.222 -1.554 2.048; H 4.296 -2.183 0.791; H 2.245 -3.008 0.461; H 2.532 -4.083 -1.744; H 3.685 -2.774 -1.518; H 2.272 -2.524 -2.547; H -0.190 -2.880 0.359; H -0.132 -2.598 -1.394; H 0.415 -4.128 -0.721; C 1.403 1.514 -3.762; C 0.866 0.288 -3.027; C 0.423 -0.776 -4.029; N -0.139 0.647 -2.043; C -1.458 1.011 -2.538; C -2.485 -0.121 -2.466; C -1.994 2.250 -1.837; H 2.184 1.233 -4.473; H 1.824 2.233 -3.058; H 0.612 2.018 -4.324; H 1.691 -0.147 -2.458; H 1.254 -1.043 -4.687; H 0.092 -1.683 -3.521; H -0.394 -0.425 -4.664; H -1.341 1.273 -3.596; H -3.430 0.172 -2.930; H -2.702 -0.381 -1.425; H -2.120 -1.017 -2.966; H -2.978 2.527 -2.221; H -1.315 3.091 -1.972; H -2.101 2.078 -0.761"}}, {"species": "BiH(NiPr2)2", "name": "bis(diisopropylamido)hydridobismuth", "formula": "C12H29BiN2", "spin": "singlet", "starts_relaxed": {"by the learned potential": 72, "by DFT, until clearly higher": 3}, "in_PBE0-D3(BJ)": {"bonds_to_the_centre": [{"ligand": "H", "count": 1, "distances_Å": {"Bi–H": 1.812}, "bond_order": 0.92, "relaxed_force_constant_N_per_m": 174, "ligand's_intrinsic_charge_e": -0.15}, {"ligand": "NiPr2", "count": 2, "distances_Å": {"Bi–N": 2.14}, "bond_order": 0.83, "relaxed_force_constant_N_per_m": 203, "ligand's_intrinsic_charge_e": -0.33}], "angles_degrees": {"H–Bi–N": [91, 97], "N–Bi–N": [90]}, "centre's_charge_e": {"intrinsic": 0.82, "Bader": 1.27}, "dipole_moment_D": 0.95, "highest_filled_level_eV": -5.57, "orbital_gap_eV": 5.19, "zero_point_energy_kJ_per_mol": 1036.3, "entropy_at_298_K_J_per_mol_K": 631, "strongest_harmonic_infrared_bands_[cm⁻¹,km/mol]": [[1227, 181], [1732, 265], [3044, 105], [3106, 95], [3116, 209]], "atoms_Å": "Bi 0.000 0.000 0.000; H 1.699 0.539 0.324; C -0.364 -4.125 1.193; C -0.600 -2.949 0.250; C -1.063 -3.435 -1.122; N 0.550 -2.055 0.226; C 1.777 -2.566 -0.369; C 2.962 -2.333 0.559; C 2.072 -2.025 -1.767; H -0.075 -3.764 2.180; H -1.270 -4.727 1.291; H 0.426 -4.783 0.826; H -1.419 -2.367 0.691; H -1.291 -2.592 -1.779; H -1.962 -4.050 -1.036; H -0.295 -4.042 -1.607; H 1.653 -3.651 -0.471; H 3.107 -1.264 0.732; H 3.885 -2.734 0.133; H 2.786 -2.810 1.524; H 2.287 -0.953 -1.728; H 1.228 -2.185 -2.438; H 2.950 -2.510 -2.201; C -3.035 0.659 1.796; C -1.679 1.023 2.388; C -1.310 2.461 2.025; N -0.681 0.031 2.020; C 0.244 -0.422 3.048; C -0.476 -1.229 4.124; C 1.091 0.683 3.672; H -2.993 0.666 0.702; H -3.332 -0.341 2.113; H -3.807 1.371 2.097; H -1.781 0.982 3.478; H -0.333 2.732 2.423; H -1.281 2.588 0.938; H -2.048 3.170 2.411; H 0.918 -1.118 2.540; H -1.053 -2.035 3.668; H -1.160 -0.610 4.710; H 0.243 -1.666 4.821; H 0.475 1.389 4.235; H 1.634 1.237 2.904; H 1.823 0.262 4.365"}}, {"species": "iPrN=CMe2", "name": "N-isopropyl-2-propanimine", "formula": "C6H13N", "smiles": "CC(C)=NC(C)C", "spin": "singlet"}], "run_times": ["search over shapes, conformers and spins, with the learned potential OrbMol-v2, 3 runs (20 to 64 atoms): 51 to 1,385 s each on 4 vCPUs (AMD EPYC).", "PBE0-D3(BJ) relaxations and vibrations, in the DFT code (64 atoms): 1,120 s on 32 vCPUs (AMD EPYC).", "single points in four functionals, with PBE0's charges and bond orders, in the DFT code, 2 runs (64 atoms): 482 to 499 s each on 32 vCPUs (AMD EPYC).", "PBE0-D3(BJ) relaxations and vibrations, in the DFT code (44 atoms): 1,237 s on 16 vCPUs (AMD EPYC).", "single points in four functionals, with PBE0's charges and bond orders, in the DFT code (44 atoms): 449 s on 16 vCPUs (AMD EPYC).", "PBE0-D3(BJ) relaxations and vibrations, in the DFT code (20 atoms): 37 s on 8 vCPUs (AMD EPYC).", "single points in four functionals, with PBE0's charges and bond orders, in the DFT code (20 atoms): 65 s on 8 vCPUs (AMD EPYC).", "PBE0 single points without and with spin–orbit coupling, in the DFT code, 2 runs (64 atoms): 50 to 59 s each on 32 vCPUs (AMD EPYC).", "PBE0 single points without and with spin–orbit coupling, in the DFT code (44 atoms): 55 s on 16 vCPUs (AMD EPYC).", "PBE0 single points without and with spin–orbit coupling, in the DFT code (20 atoms): 14 s on 4 vCPUs (AMD EPYC).", "search for the saddle point, with the learned potential OrbMol-v2 (64 atoms): 4,459 s on 4 vCPUs (Intel Xeon).", "PBE0-D3(BJ) saddle search and vibrations, in the DFT code (64 atoms): 621 s on 32 vCPUs (Intel Xeon)."]}